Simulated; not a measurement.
{"series": "Ions by the loss of NMe2 from GeHₙ(NMe2), in the gas", "what_changes": "the number of H ligands, n", "about": "These values are gathered from the members' own records, and the series may have further members that aren't given here. A pair of members is compared in the methods that have both. The methods disagree on it if two put it in opposite orders, each by more than any stated margin, and it's otherwise too close to tell if one is within that margin. Signs are counted likewise. A percentage is null where the mean size is within the margin. Agreement between methods doesn't show that they're right.", "quantities": [{"quantity": "the threshold at 0 K of dissociative attachment, with the electron on what is lost, in eV", "methods_and_checks": ["A threshold is the least energy that an electron has to bring for the parts at rest, with no barrier or resonance calculated, and a negative one means that the step gives out energy. Single points in PySCF, in a triple-zeta basis with diffuse functions (quadruple zeta for CCSD(T)), on ωB97X-D3(BJ) structures, with a shared spin–orbit shift and, unless the value is vertical, zero-point energy. A member may never have been made. Each ion has the lowest form that any start reached. Other isomers weren't searched for, and may lie lower. Thresholds of attachment aren't checked against measurements."], "members": [{"member": "e⁻ + Ge(NMe2) → Ge + NMe2⁻", "note": "One determinant may give only part of the spin–orbit lowering of the free Ge, so thresholds that produce it may be too high.", "ωB97M-V": 2.67, "PBE0-D3(BJ)": 2.73, "r²SCAN-D4": 2.73, "B2GP-PLYP-D3(BJ)": 2.81, "CCSD(T)": 2.72}, {"member": "e⁻ + GeH(NMe2) → GeH + NMe2⁻", "ωB97M-V": 2.8, "PBE0-D3(BJ)": 2.83, "r²SCAN-D4": 2.79, "B2GP-PLYP-D3(BJ)": 2.94, "CCSD(T)": 2.9}, {"member": "e⁻ + GeH2(NMe2) → GeH2 + NMe2⁻", "ωB97M-V": 1.54, "PBE0-D3(BJ)": 1.73, "r²SCAN-D4": 1.75, "B2GP-PLYP-D3(BJ)": 1.73, "CCSD(T)": 1.62}, {"member": "e⁻ + GeH3(NMe2) → GeH3 + NMe2⁻", "ωB97M-V": 2.51, "PBE0-D3(BJ)": 2.47, "r²SCAN-D4": 2.32, "B2GP-PLYP-D3(BJ)": 2.6, "CCSD(T)": 2.58}], "agreement": {"margin": 0.05, "all methods": {"on_each_member's_sign": {"agree": 4, "disagree": 0}, "on_each_pair's_order": {"agree": 6, "disagree": 0}}, "PBE0-D3(BJ) against ωB97M-V": {"on_each_member's_sign": {"agree": 4, "disagree": 0}, "on_each_pair's_order": {"agree": 6, "disagree": 0}, "mean_difference": 0.06, "mean_absolute_difference_as_percent_of_the_mean_size": 3.4, "mean_absolute_difference_in_changes_between_members_as_percent_of_their_mean_size": 18.3}, "r²SCAN-D4 against ωB97M-V": {"on_each_member's_sign": {"agree": 4, "disagree": 0}, "on_each_pair's_order": {"agree": 6, "disagree": 0}, "mean_difference": 0.0175, "mean_absolute_difference_as_percent_of_the_mean_size": 4.9, "mean_absolute_difference_in_changes_between_members_as_percent_of_their_mean_size": 32.2}, "B2GP-PLYP-D3(BJ) against ωB97M-V": {"on_each_member's_sign": {"agree": 4, "disagree": 0}, "on_each_pair's_order": {"agree": 6, "disagree": 0}, "mean_difference": 0.14, "mean_absolute_difference_as_percent_of_the_mean_size": 5.9, "mean_absolute_difference_in_changes_between_members_as_percent_of_their_mean_size": 7.6}, "CCSD(T) against ωB97M-V": {"on_each_member's_sign": {"agree": 4, "disagree": 0}, "on_each_pair's_order": {"agree": 6, "disagree": 0}, "mean_difference": 0.075, "mean_absolute_difference_as_percent_of_the_mean_size": 3.2, "mean_absolute_difference_in_changes_between_members_as_percent_of_their_mean_size": 4.1}}}, {"quantity": "the threshold at 0 K of dissociative ionisation, in eV", "methods_and_checks": ["A threshold is the least energy that an electron has to bring for the parts at rest, with no barrier or resonance calculated, and a negative one means that the step gives out energy. Single points in PySCF, in a triple-zeta basis with diffuse functions (quadruple zeta for CCSD(T)), on ωB97X-D3(BJ) structures, with a shared spin–orbit shift and, unless the value is vertical, zero-point energy. A member may never have been made. Each ion has the lowest form that any start reached. Other isomers weren't searched for, and may lie lower. The check that follows covers only the members that are marked as within it. On 16 measured thresholds of dissociative ionisation (of halomethanes, three hydrides and three carbonyls), ωB97M-V is off by a mean of 0.25 eV (2.1%), which passes the limit of 3% that was set beforehand, as do its trends."], "members": [{"member": "e⁻ + Ge(NMe2) → Ge⁺ + NMe2 + 2 e⁻", "ωB97M-V": 10.79, "PBE0-D3(BJ)": 10.96, "r²SCAN-D4": 11.08, "B2GP-PLYP-D3(BJ)": 10.99, "CCSD(T)": 11.03}, {"member": "e⁻ + GeH(NMe2) → GeH⁺ + NMe2 + 2 e⁻", "ωB97M-V": 10.95, "PBE0-D3(BJ)": 11.07, "r²SCAN-D4": 11.18, "B2GP-PLYP-D3(BJ)": 11.13, "CCSD(T)": 11.18}, {"member": "e⁻ + GeH2(NMe2) → GeH2⁺ (as loosely held pieces) + NMe2 + 2 e⁻", "note": "GeH2⁺ has 2 stretched or broken Ge–H bonds (2.19 Å) and 1 new H–H contact at a bonding distance (0.77 Å). Without the long bonds, its pieces are Ge (Hirshfeld charge +0.82) and H2 (Hirshfeld charge +0.18). So this value isn't comparable with an intact ion's.", "ωB97M-V": 10.74, "PBE0-D3(BJ)": 10.93, "r²SCAN-D4": 11.06, "B2GP-PLYP-D3(BJ)": 10.93, "CCSD(T)": 11.02}, {"member": "e⁻ + GeH3(NMe2) → GeH3⁺ + NMe2 + 2 e⁻", "ωB97M-V": 10.87, "PBE0-D3(BJ)": 10.88, "r²SCAN-D4": 10.88, "B2GP-PLYP-D3(BJ)": 10.96, "CCSD(T)": 11.06}], "agreement": {"margin": 0.05, "all methods": {"on_each_member's_sign": {"agree": 4, "disagree": 0}, "on_each_pair's_order": {"agree": 3, "disagree": 2, "too_close_to_tell": 1}}, "PBE0-D3(BJ) against ωB97M-V": {"on_each_member's_sign": {"agree": 4, "disagree": 0}, "on_each_pair's_order": {"agree": 3, "disagree": 1, "too_close_to_tell": 2}, "mean_difference": 0.123, "mean_absolute_difference_as_percent_of_the_mean_size": 1.1, "mean_absolute_difference_in_changes_between_members_as_percent_of_their_mean_size": 83.1}, "r²SCAN-D4 against ωB97M-V": {"on_each_member's_sign": {"agree": 4, "disagree": 0}, "on_each_pair's_order": {"agree": 3, "disagree": 2, "too_close_to_tell": 1}, "mean_difference": 0.213, "mean_absolute_difference_as_percent_of_the_mean_size": 2.0, "mean_absolute_difference_in_changes_between_members_as_percent_of_their_mean_size": 139.4}, "B2GP-PLYP-D3(BJ) against ωB97M-V": {"on_each_member's_sign": {"agree": 4, "disagree": 0}, "on_each_pair's_order": {"agree": 3, "disagree": 0, "too_close_to_tell": 3}, "mean_difference": 0.165, "mean_absolute_difference_as_percent_of_the_mean_size": 1.5, "mean_absolute_difference_in_changes_between_members_as_percent_of_their_mean_size": 47.9}, "CCSD(T) against ωB97M-V": {"on_each_member's_sign": {"agree": 4, "disagree": 0}, "on_each_pair's_order": {"agree": 3, "disagree": 0, "too_close_to_tell": 3}, "mean_difference": 0.235, "mean_absolute_difference_as_percent_of_the_mean_size": 2.2, "mean_absolute_difference_in_changes_between_members_as_percent_of_their_mean_size": 39.4}}}, {"quantity": "the threshold at 0 K of dissociative attachment, with the electron on what remains, in eV", "methods_and_checks": ["A threshold is the least energy that an electron has to bring for the parts at rest, with no barrier or resonance calculated, and a negative one means that the step gives out energy. Single points in PySCF, in a triple-zeta basis with diffuse functions (quadruple zeta for CCSD(T)), on ωB97X-D3(BJ) structures, with a shared spin–orbit shift and, unless the value is vertical, zero-point energy. A member may never have been made. Each ion has the lowest form that any start reached. Other isomers weren't searched for, and may lie lower. Thresholds of attachment aren't checked against measurements."], "members": [{"member": "e⁻ + Ge(NMe2) → Ge⁻ + NMe2", "ωB97M-V": 1.98, "PBE0-D3(BJ)": 1.82, "r²SCAN-D4": 1.69, "B2GP-PLYP-D3(BJ)": 2.11, "CCSD(T)": 1.96}, {"member": "e⁻ + GeH(NMe2) → GeH⁻ + NMe2", "ωB97M-V": 2.21, "PBE0-D3(BJ)": 2.01, "r²SCAN-D4": 1.84, "B2GP-PLYP-D3(BJ)": 2.32, "CCSD(T)": 2.25}, {"member": "e⁻ + GeH2(NMe2) → GeH2⁻ + NMe2", "ωB97M-V": 1.0, "PBE0-D3(BJ)": 0.97, "r²SCAN-D4": 0.86, "B2GP-PLYP-D3(BJ)": 1.16, "CCSD(T)": 1.07}, {"member": "e⁻ + GeH3(NMe2) → GeH3⁻ + NMe2", "ωB97M-V": 1.35, "PBE0-D3(BJ)": 1.3, "r²SCAN-D4": 1.15, "B2GP-PLYP-D3(BJ)": 1.54, "CCSD(T)": 1.48}], "agreement": {"margin": 0.05, "all methods": {"on_each_member's_sign": {"agree": 4, "disagree": 0}, "on_each_pair's_order": {"agree": 6, "disagree": 0}}, "PBE0-D3(BJ) against ωB97M-V": {"on_each_member's_sign": {"agree": 4, "disagree": 0}, "on_each_pair's_order": {"agree": 6, "disagree": 0}, "mean_difference": -0.11, "mean_absolute_difference_as_percent_of_the_mean_size": 6.7, "mean_absolute_difference_in_changes_between_members_as_percent_of_their_mean_size": 14.6}, "r²SCAN-D4 against ωB97M-V": {"on_each_member's_sign": {"agree": 4, "disagree": 0}, "on_each_pair's_order": {"agree": 6, "disagree": 0}, "mean_difference": -0.25, "mean_absolute_difference_as_percent_of_the_mean_size": 15.3, "mean_absolute_difference_in_changes_between_members_as_percent_of_their_mean_size": 18.3}, "B2GP-PLYP-D3(BJ) against ωB97M-V": {"on_each_member's_sign": {"agree": 4, "disagree": 0}, "on_each_pair's_order": {"agree": 6, "disagree": 0}, "mean_difference": 0.147, "mean_absolute_difference_as_percent_of_the_mean_size": 9.0, "mean_absolute_difference_in_changes_between_members_as_percent_of_their_mean_size": 6.3}, "CCSD(T) against ωB97M-V": {"on_each_member's_sign": {"agree": 4, "disagree": 0}, "on_each_pair's_order": {"agree": 6, "disagree": 0}, "mean_difference": 0.055, "mean_absolute_difference_as_percent_of_the_mean_size": 4.0, "mean_absolute_difference_in_changes_between_members_as_percent_of_their_mean_size": 11.3}}}]}